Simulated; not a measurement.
{"step": "Ir(hfac)* + O* → Ir(CF3C(O)CC(CF3)O)* + OH*", "abbreviations": {"hfac": "hexafluoroacetylacetonate, C5HO2F6"}, "face": "Ir(211)", "about": "Part of a network of reactions for the thermal atomic layer deposition of Ir on itself. The slab was cut from the crystal at rev-vdW-DF2's lattice (a = 3.859 Å), and is 8.5 Å thick, with its lowest 50% of atoms held. It has (111) terraces three atoms wide, between (100) steps. In rev-vdW-DF2's tests of this slab with Cl, CO and an adatom, a finer k-mesh than the energies' moved an energy of adsorption by up to 0.008 eV (0.4%), a wider cell (where the site was the same) by 0.009 eV (0.5%), and more held layers by 0.02 eV (1.2%), where the percentages are of those energies' mean size.", "method": "Plane-wave PAW DFT in our DFT code. rev-vdW-DF2 made the structures and vibrations, from starts that learned potentials proposed, and r²SCAN+rVV10, optB88-vdW and RPBE are single points on those structures. optB88-vdW is close kin to rev-vdW-DF2, so their agreement shows little, and RPBE has no dispersion, so it binds large fragments too weakly. A star marks what is adsorbed. Each fragment is alone in its cell on a clean face, where a film that grows is crowded and rough. Energies are electronic, with no zero-point energy unless they say so. The slab is Ir120, with its lowest 60 atoms held, in a cell of 1.82 nm² by 27.5 Å, with a dipole correction. Its k-mesh is 2×2 shifted for structures and 2×2 shifted for energies, which are extrapolated from a Gaussian smearing of 0.2 eV. Each energy had a search for lower electronic states. rev-vdW-DF2's also tested for a magnet, and the other methods have spin only where it found one. Wavenumbers are with the slab held still, so by the reduced mass the stretch of a bond to one of its atoms is too low, by up to about half where that atom is much the lighter. Reactants and products are each at their lowest found, and apart, from runs that aren't among those timed here. Atoms count as bonded within 1.22 times the sum of their covalent radii plus 0.1 Å, and hollows of different stacking aren't told apart.", "search": "The learned potential PET-MAD began 18 scans and 40 guesses with the bonds half made, and refined the lowest, which it also tried at 24 other places. Another learned potential climbed from 32 copies of the lowest tops. DFT tried 3 of the lowest paths, and a lower one may exist. Moves between sites and conformers are taken to be faster than the step. One calculator jumped between all these structures, which is the likely cause of any warning on its trajectory's energy.", "known_errors": ["Against 15 barriers of small molecules on Ru, Rh, Ir and NiAl, derived from measurements (three are those of functionals that match molecular beams, one of them RPBE), the mean absolute error was 0.41 eV (46% of the mean size) in rev-vdW-DF2, 0.50 (55%) in r²SCAN+rVV10, 0.35 (39%) in optB88-vdW and 0.16 (18%) in RPBE. On average rev-vdW-DF2 put the 7 from the gas 0.56 eV (77%) too low, the 5 splittings on the surface 0.29 eV (31%) too low and the 3 recombinations 0.28 eV (22%) too high. In rev-vdW-DF2, 29 differences between them of over 0.2 eV (0.87 on average) were 58% off, and 86% had the right sign. So rev-vdW-DF2 missed our pass mark (0.2 eV and 25%, with differences under 50% off and 85% right in sign). RPBE met it. Trends between faces are barely tested. No measured case had a halogen, a precursor or a large ligand, or was on Mo or a silicide.", "In all 26 whole reactions that were checked against tabulated enthalpies (of metal halides, carbonyls and RuO₄), all four methods put the way from the gaseous precursor to the film too far uphill, by a mean 1.6 to 1.9 eV a molecule (47% to 57% of the mean size). Their spread doesn't show this error, and how it's shared among the steps is unknown.", "A random 162 steps were searched again on PET-MAD alone, about three times as hard and from another seed. In rev-vdW-DF2 its top was over 0.1 eV lower (about 14% of a typical barrier) in 24, and that much higher in 11. Only 10 of the lower ones were converged saddles that lead to the products, and those were at most 0.5 eV lower.", "As a test of the program alone, VASP made r²SCAN+rVV10 single points on the same structures for 1099 steps of smaller fragments without spin. Its barriers differed from our DFT code's by a mean 0.004 eV (0.6% of their mean size), and by at most 0.03."], "outcome": "The top is a saddle that was converged on DFT's forces, with a negative curvature along its mode. DFT relaxations from its two sides gave the structures before and after it. Those could stop at 0.05 eV/Å, so either may be a shelf and no true minimum.", "top_above_the_reactants_eV": {"rev-vdW-DF2": 1.38, "r²SCAN+rVV10": 1.6, "optB88-vdW": 1.37, "RPBE": 1.36, "range": "0.24 eV, 17% of their mean size (0.23 eV without RPBE)"}, "reaction_energy_eV": {"rev-vdW-DF2": 0.08, "r²SCAN+rVV10": 0.17, "optB88-vdW": 0.05, "RPBE": -0.01, "range": "0.18 eV, of values near zero (0.12 eV without RPBE)", "signs": "too near zero to tell"}, "rates": {"about": "By transition-state theory, at kT/h over the highest in free energy of the top and the two sides, with no tunnelling, diffusion or count of equivalent paths. Where two fragments meet, a constant is per site, and is to be multiplied by both coverages. The adsorbate's atoms vibrate harmonically on a rigid slab, with imaginary modes and those under 50 cm⁻¹ raised to that, which understates the entropy of what is loosely bound.", "°C": [200, 300, 400], "forward": {"rev-vdW-DF2_zero_point_change_to_the_top_eV": -0.16, "rev-vdW-DF2_prefactor_over_the_top_at_300_°C_per_s": "2.0e+13", "log10_rate_constant_per_s": {"rev-vdW-DF2": [0.3, 2.6, 4.2], "r²SCAN+rVV10": [-2.0, 0.7, 2.6], "optB88-vdW": [0.4, 2.7, 4.4], "RPBE": [0.5, 2.8, 4.4], "range": [2.5, 2.1, 1.8], "range_without_RPBE": [2.4, 2.0, 1.8]}}, "backward": {"rev-vdW-DF2_zero_point_change_to_the_top_eV": -0.16, "rev-vdW-DF2_prefactor_over_the_top_at_300_°C_per_s": "4.4e+12", "log10_rate_constant_per_s": {"rev-vdW-DF2": [0.4, 2.6, 4.1], "r²SCAN+rVV10": [-0.8, 1.6, 3.2], "optB88-vdW": [0.3, 2.5, 4.0], "RPBE": [-0.3, 2.0, 3.6], "range": [1.2, 1.0, 0.9], "range_without_RPBE": [1.2, 1.0, 0.9]}}}, "in_rev-vdW-DF2": {"apart": {"Ir(hfac)*": "Ir to 5 Ir; C to 1 Ir (×3); O to 1 Ir", "O*": "O to 2 Ir", "Ir(CF3C(O)CC(CF3)O)*": "Ir to 5 Ir; C to 2 Ir; O to 1 Ir", "OH*": "O to 2 Ir"}, "along_the_path": {"before": {"eV_against_the_top_on_the_structures_mesh": -0.48, "parting_C4–H5_Å": 1.1, "forming_H5–O16_Å": 2.35, "bonded": "Ir to 5 Ir; C to 1 Ir (×2); O to 1 Ir (×2)"}, "top": {"eV_against_the_top_on_the_structures_mesh": 0.0, "parting_C4–H5_Å": 1.35, "forming_H5–O16_Å": 1.27, "bonded": "Ir to 5 Ir; C to 1 Ir (×2); O to 1 Ir (×2)"}, "after": {"eV_against_the_top_on_the_structures_mesh": -0.7, "parting_C4–H5_Å": 3.17, "forming_H5–O16_Å": 0.98, "bonded": "Ir to 5 Ir; C to 1 Ir (×2); O to 1 Ir (×2)"}}, "at_the_top": {"bonds_to_the_slab_Å": {"Ir1–Ir(s)": [2.56, 2.59, 2.65, 2.69, 2.71], "C4–Ir(s)": [2.1], "C6–Ir(s)": [2.17], "O7–Ir(s)": [1.99], "O16–Ir(s)": [1.82]}, "own_bonds_Å": {"Ir1–O2": 2.02, "O2–C3": 1.28, "C3–C4": 1.43, "C4–H5": 1.35, "C4–C6": 1.45, "C6–O7": 1.37, "C6–C8": 1.53, "C8–F9": 1.35, "C8–F10": 1.35, "C8–F11": 1.35, "C3–C12": 1.55, "C12–F13": 1.36, "C12–F14": 1.34, "C12–F15": 1.35}, "bader_charge_e": -1.18, "bader_charges_e": {"Ir1": 0.25, "O2": -1.07, "C3": 0.8, "C4": -0.24, "C6": 0.52, "O7": -0.92, "C8": 1.78, "F9": -0.64, "F10": -0.61, "F11": -0.63, "C12": 1.79, "F13": -0.61, "F14": -0.62, "F15": -0.62, "O16": -0.75}, "work_function_eV": {"clean": 5.53, "with_it": 5.9}, "d_band_centre_of_the_bonded_atoms_when_clean_eV": -2.04, "largest_move_of_a_slab_atom_Å": 0.13, "wavenumbers_cm-1": "1330i 29 42 46 57 61 82 95 107 112 130 144 166 183 198 232 237 260 297 335 352 416 467 473 488 515 521 564 597 635 670 697 711 737 767 817 995 1060 1069 1088 1112 1150 1156 1169 1192 1206 1332 1403", "structure_Å": "Ir1 0.00 0.00 0.79; O2 1.33 -0.72 2.13; C3 2.52 -1.03 2.50; C4 3.78 -0.56 2.02; H5 3.87 0.78 2.17; C6 5.05 -1.26 2.04; O7 5.11 -2.63 2.01; C8 6.30 -0.68 2.71; F9 7.42 -1.22 2.20; F10 6.28 -0.95 4.04; F11 6.38 0.66 2.57; C12 2.49 -1.99 3.71; F13 2.31 -3.26 3.26; F14 3.62 -1.95 4.43; F15 1.46 -1.70 4.53; O16 4.00 2.03 1.93; Ir(s) -0.22 1.40 -1.35; Ir(s) 0.38 -1.37 -1.38; Ir(s) 2.19 0.48 -0.73; Ir(s) -2.38 0.89 0.05; Ir(s) -1.88 -1.77 0.03; Ir(s) 4.56 -0.50 0.07; Ir(s) 5.16 -3.14 0.08; Ir(s) 4.07 2.25 0.12"}}, "notes": ["Whatever has over nine atoms other than H is in a wider cell than the rest. Each energy is taken against its own cell's clean slab."], "run_times": ["a search for a fragment's poses with the learned potential PET-MAD (135 atoms): 1,848 s on 16 vCPUs (AMD EPYC).", "a search for a step's saddles with the learned potential PET-MAD (136 atoms): 1,650 s on 16 vCPUs (AMD EPYC).", "rev-vdW-DF2 search for a saddle and its ends in our DFT code, with the learned potential PET-MAD choosing the steps, 2 runs (136 atoms): 3,353 to 3,557 s each on 16 vCPUs (AMD EPYC, Intel Xeon).", "rev-vdW-DF2 relaxation of a slab in our DFT code (120 atoms): 117 s on 16 vCPUs (AMD EPYC).", "rev-vdW-DF2 single point on a slab in our DFT code, with a search for lower electronic states, 3 runs (120 to 136 atoms): 104 to 992 s each on 16 vCPUs (AMD EPYC, Intel Xeon).", "r²SCAN+rVV10 single point on a slab in our DFT code, with a search for lower electronic states, 2 runs (120 to 136 atoms): 311 to 978 s each on 16 vCPUs (AMD EPYC, Intel Xeon).", "optB88-vdW single point on a slab in our DFT code, with a search for lower electronic states, 2 runs (120 to 136 atoms): 120 to 131 s each on 16 vCPUs (AMD EPYC, Intel Xeon).", "RPBE single point on a slab in our DFT code, with a search for lower electronic states, 2 runs (120 to 136 atoms): 76 to 197 s each on 16 vCPUs (AMD EPYC, Intel Xeon).", "searches for saddles and their ends with a learned potential, and not DFT (136 atoms): 49 s on one shared H100.", "rev-vdW-DF2 force constants of an adsorbate by finite differences in our DFT code, 3 runs (136 atoms): 2,040 to 2,804 s each on 16 vCPUs (AMD EPYC, Intel Xeon)."]}